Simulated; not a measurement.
{"film": "hydrogenated amorphous silicon carbonitride (SiCN:H) with 21% H", "guest": "Al", "method": "Plane-wave PAW DFT in our DFT code, at Γ, in fixed periodic cells with one added atom of the guest. Many starts were proposed by a learned potential, and r²SCAN found every structure here, with a cutoff of 330 eV, coarse grids and a held total spin. Energies are single points at those structures, with a free spin and the program's search for lower electronic states, in r²SCAN, r²SCAN+rVV10 and PBEsol at 570 eV, and in HSE06 and DD-PBE0 at 510 eV. (The cutoffs are smooth, and the program's warnings quote their upper ends, 10% higher.) Another method may prefer another site, spin or path than r²SCAN's. DD-PBE0 is PBE0 with 1/ε∞ of exact exchange, here 0.23. A full shell with a wide gap was tested for a magnetic state only in r²SCAN. There is no spin–orbit coupling, and no thermal or zero-point term. A cell's highest filled and lowest empty Kohn–Sham levels are given where they lie at the guest, shifted for its images, which can put them outside the gap.", "cells": "The film is modelled by 5 periodic cells, with no surface, which were chosen from 12 for a low energy and a wide gap. Each was built from chosen groups, with no dangling bond, by Wooten, Winer and Weaire's bond switching on our own rough springs, at a chosen 2.35 g/cm³, so its chemistry is assumed, and a deposited film has more defects. The learned potential PET-MAD-S 1.6 then relaxed each, with or without a brief anneal, and kept whichever of 60 or more local disturbances lowered it, and r²SCAN+rVV10 relaxed it to zero stress. This record uses 2 of them. Once relaxed, the first has one twofold N.", "check_against_measurements": "We found no measured energy of solution or charge level to check these against. Ten ions' bonds in silica, two silicate glasses and As₂Se₃ were a mean of 3.7% from those in X-ray absorption, and mostly too long, which missed our mark of 3%. The measured ions have compensating charges nearby, which these lack, and six are in a glass of another composition.", "known_errors": "Cells scatter by a median 0.14 eV, and in 10 trials another seed's first search moved the stablest energy by a mean of 0.15 eV (each about 6% of a typical one), and at worst by 0.65 eV. In cells four times as large, 9 energies at charge +1 moved by a mean of 0.02 eV (about 1%), 16 at +2 by 0.10 eV (2%), and 10 at higher charges by 0.25 eV (5%), and at worst by 0.53 eV. About a tenth of charged sites have a potential that is centred away from the guest, and can be further off. VASP's r²SCAN, at the same structures, differed from 21 energies of solution by a mean of 0.04 eV (1.5%). A search twice as hard found a site over 0.1 eV lower for 16 of 81 charges, and ended that much higher for 3. Real films have rarer and deeper sites, and other defects, than a few small cells do, and their density may differ.", "film_alone": {"atoms_in_a_cell": {"Si": 46, "N": 32, "C": 26, "H": 28}, "density_g_per_cm3": 2.51, "r²SCAN_permittivity_at_Γ_as_a_median_of_three_cells": {"static": 7.48, "optical": 4.29}, "gap_at_Γ_eV": {"r²SCAN": 3.16, "r²SCAN+rVV10": 3.14, "PBEsol": 2.68, "HSE06": 3.91, "DD-PBE0": 4.5}, "flaws_summed_over_these_cells": {"N with 2 bonds": 1, "C with 5 bonds": 1, "Si with 5 bonds": 1, "N with 4 bonds": 1}}, "definitions": "An energy of solution is that of moving one atom from its own crystal (fcc Al, relaxed in each semilocal method on a dense mesh), or from the vacuum, to the lowest site found in a cell. Any electrons go to or from the middle of that method's gap. A real contact sets another Fermi level, and each eV higher adds the charge × 1 eV, so a negative energy needn't mean that the metal dissolves. A charge is the whole cell's, and needn't be the guest's oxidation state. Its images are corrected by Kumagai and Oba's scheme. Charges from 0 to +3 were tried. A learned potential relaxed over 100 starts in a cell, in its voids and its bonds, and at each charge r²SCAN relaxed the lowest few and some others. In cell 2 r²SCAN also started from low sites found there for Ni. The guest replaces no atom, so a slow reaction with the film could end lower. A charge has values only if r²SCAN leaves no loose electron, hole or spin in the film in at least half of the cells, though the film's own bonds may take up or give a pair of electrons. A level under 0 or over the gap lies in a band. Two of the film's atoms count as bonded up to 0.33 Å over their covalent radii's sum, unless both are Si, Ge, B or P and they share two or more N, O or C neighbours. A bond is listed as broken or made only if their distance also changes by over 0.5 Å, and a metal's contacts with metals, Si or Ge aren't listed.", "stablest_charge_at_mid-gap": {"r²SCAN": "0", "r²SCAN+rVV10": "0", "PBEsol": "0", "HSE06": "0", "DD-PBE0": "0"}, "references'_moments_μB": {"the_free_atom": 1.0}, "by_charge": {"+2": {"mean_from_its_crystal_eV": {"r²SCAN": -0.13, "r²SCAN+rVV10": -0.25, "PBEsol": 0.11}, "mean_from_the_free_atom_eV": {"r²SCAN": -3.71, "r²SCAN+rVV10": -3.98, "PBEsol": -3.7, "HSE06": -3.63, "DD-PBE0": -3.61}, "r²SCAN_lowest_sites": {"cell 1": {"charge_correction_in_that_eV": 0.84, "film's_bonds_changed": {"broken": {"Si–N": 4, "Si–C": 6}, "made": {"Si–C": 2, "Si–N": 5, "Si–H": 1}}, "neighbours_Å": "N 1.83, N 1.86, C 1.96, C 2.00", "guest's_Bader_charge_e": 2.47, "cell's_moment_μB": 1.0, "guest's_Hirshfeld_moment_μB": 0.01}, "cell 2": {"from_its_crystal_eV": 0.88, "charge_correction_in_that_eV": 0.7, "film's_bonds_changed": {"broken": {"Si–H": 1, "Si–C": 2, "Si–N": 2}, "made": {"Si–N": 1, "Si–C": 1}}, "neighbours_Å": "H 1.57, N 1.82, N 1.97, N 2.04", "guest's_Bader_charge_e": 2.44, "cell's_moment_μB": 1.0, "lowest_empty_level": {"over_the_film's_valence_edge_eV": 0.45, "share_on_the_guest": 0.0}}}}, "+3": {"mean_from_its_crystal_eV": {"r²SCAN": 1.34, "r²SCAN+rVV10": 1.24, "PBEsol": 1.46}, "mean_from_the_free_atom_eV": {"r²SCAN": -2.24, "r²SCAN+rVV10": -2.5, "PBEsol": -2.35, "HSE06": -2.4, "DD-PBE0": -2.36}, "r²SCAN_lowest_sites": {"cell 1": {"charge_correction_in_that_eV": 1.96, "film's_bonds_changed": {"broken": {"Si–N": 4, "Si–C": 6}, "made": {"Si–C": 2, "Si–N": 5, "Si–H": 1}}, "guest's_Bader_charge_e": 2.47, "cell's_moment_μB": 0}, "cell 2": {"from_its_crystal_eV": 2.5, "charge_correction_in_that_eV": 1.6, "film's_bonds_changed": {"broken": {"Si–N": 3, "Si–C": 1}, "made": {"Si–N": 1}}, "neighbours_Å": "N 1.82, N 1.86, C 2.01", "guest's_Bader_charge_e": 2.41, "cell's_moment_μB": 0}}}}, "doubts": ["Some of these results are doubtful; see the notes after them."], "notes_on_the_results": {"doubts": ["No lower charge than the stablest was tried.", "At charge 0 in cell 1, the guest binds to or undoes a flaw of the cell's own (C with 5 bonds, N with 2 bonds), which may hold some of the charge, and may be rarer in a real film.", "At charge 0 in cell 2, the guest binds to or undoes a flaw of the cell's own (N with 4 bonds, Si with 5 bonds), which may hold some of the charge, and may be rarer in a real film.", "At charge 0 in cell 2, the charge may only just stay at the guest, as it didn't in the search's first look, which can have been at another site.", "At charge +1 in cell 1, the guest binds to or undoes a flaw of the cell's own (C with 5 bonds, N with 2 bonds), which may hold some of the charge, and may be rarer in a real film.", "At charge +1 in cell 2, the film ends 0.34 eV lower in r²SCAN once the guest is taken out again, and that gain isn't counted.", "At charge +2 in cell 1, the guest binds to or undoes a flaw of the cell's own (C with 5 bonds, N with 2 bonds), which may hold some of the charge, and may be rarer in a real film.", "At charge +2 in cell 2, the guest binds to or undoes a flaw of the cell's own (N with 4 bonds, Si with 5 bonds), which may hold some of the charge, and may be rarer in a real film.", "At charge +2 in cell 2, a site that was lower only by the film's own settling was passed over.", "At charge +2, the cells' sites rank quite differently in PBEsol than in r²SCAN, so the mean there is probably too high, and its levels unsure.", "At charge +3 in cell 1, the guest binds to or undoes a flaw of the cell's own (C with 5 bonds, N with 2 bonds), which may hold some of the charge, and may be rarer in a real film.", "At charge +3 in cell 2, the guest binds to or undoes a flaw of the cell's own (N with 4 bonds, Si with 5 bonds), which may hold some of the charge, and may be rarer in a real film."]}, "run_times": ["the guest's starting places, by geometry alone, 2 runs: 10 s each on 4 vCPUs (AMD EPYC).", "relaxations with a learned potential, and not DFT, 16 runs (133 atoms): 6 to 33 s each on one shared H100.", "relaxations at each charge, in r²SCAN at the searches' cutoff, in our DFT code, 2 runs (133 atoms): 1,381 to 2,104 s each on 8 vCPUs (AMD EPYC, Intel Xeon).", "relaxations at each charge, in r²SCAN at the searches' cutoff, in our DFT code, 7 runs (133 atoms): 77 to 907 s each on 4 vCPUs (AMD EPYC, AMD EPYC 9755, Intel Xeon).", "single points in r²SCAN, then r²SCAN+rVV10, then PBEsol, with the search for lower states, in our DFT code, 10 runs (132 to 133 atoms): 52 to 420 s each on 8 vCPUs (AMD EPYC, AMD EPYC 9755, Intel Xeon).", "single points in HSE06, then DD-PBE0, with the search for lower states, in our DFT code, 6 runs (132 to 133 atoms): 12 to 26 s each on one H200.", "relaxations of the film with the guest taken out, in r²SCAN at the searches' cutoff, in our DFT code, 4 runs (132 atoms): 258 to 545 s each on 4 vCPUs (AMD EPYC, AMD EPYC 9755).", "single points in r²SCAN, with the search for lower states, in our DFT code, 4 runs (132 atoms): 47 to 194 s each on 8 vCPUs (AMD EPYC, AMD EPYC 9755).", "single points in HSE06, then DD-PBE0, with the search for lower states, in our DFT code, 4 runs (133 atoms): 14 to 25 s each on one H100.", "the free atom in r²SCAN, in our DFT code (1 atoms): 227 s on 8 vCPUs (AMD EPYC).", "the free atom in r²SCAN+rVV10, in our DFT code (1 atoms): 298 s on 8 vCPUs (AMD EPYC).", "the free atom in PBEsol, in our DFT code (1 atoms): 52 s on 8 vCPUs (AMD EPYC).", "the free atom in HSE06, in our DFT code (1 atoms): 107 s on 8 vCPUs (AMD EPYC).", "the free atom in DD-PBE0, in our DFT code (1 atoms): 117 s on 8 vCPUs (AMD EPYC).", "the guest's own crystal, relaxed in r²SCAN, in our DFT code (1 atoms): 9 s on 8 vCPUs (AMD EPYC).", "the guest's own crystal, relaxed in r²SCAN+rVV10, in our DFT code (1 atoms): 8 s on 8 vCPUs (AMD EPYC).", "the guest's own crystal, relaxed in PBEsol, in our DFT code (1 atoms): 6 s on 8 vCPUs (AMD EPYC)."]}